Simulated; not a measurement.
{"series": "A molecule breaks one of a surface atom's bonds (the etchant: HF; the proton's relay: none; the surface: Si(100)-(2×1), with one H on each dimer atom; the site: 1; the atom's end groups: F; the atom's bonds to the solid: 3; the O atoms in its back bonds: 1; the kind of bond: one to the solid)", "what_changes": "the bond", "about": "These values are gathered from the members' own records, and the series may have further members that aren't given here. A pair of members is compared in the methods that have both. The methods disagree on it if two put it in opposite orders, each by more than any stated margin, and it's otherwise too close to tell if one is within that margin. Signs are counted likewise. A percentage is null where the mean size is within the margin. Agreement between methods doesn't show that they're right.", "quantities": [{"quantity": "the barrier from the lowest earlier minimum on the surface to the saddle, in eV", "methods_and_checks": ["Plane-wave PAW DFT on slabs in the DFT code, with no zero-point terms. A learned potential proposed the structures, r²SCAN+rVV10 converged them, and any other method is a single point on those. Where 17 saddles from the same search were set against experiments, mostly for small molecules on silicon and metals, r²SCAN+rVV10's energy from the gas was off by 0.38 eV on average (70% of their mean size), and too low in 16. Against seven measured activation energies of eliminations from silanes, halodisilanes and germanes in the gas, r²SCAN+rVV10 with zero-point terms was off by 0.18 eV on average (8%), and missed our mark on the changes between like reactions (0.28 eV off, or about 100% of their mean size). On those molecules ωB97M-V (7%) and CCSD(T) (5%) met our marks. The highest step of one atom's removal didn't predict the measured activation energies of eight whole etches of Si and SiO₂, and missed our mark. Three of those, all by halogens or their atoms, had a stage for which no path to a stable product was found, and the other five were off by 0.8 eV on average (about 80%). RPBE has no dispersion term, so can put a state that dispersion binds, as it does a large adsorbed molecule, far too high. The methods' agreement is therefore also counted without it. A value “on a cluster” is a hybrid's on the slab, corrected to the named method on a cluster that is cut from it, and so isn't independent of that hybrid's."], "members": [{"member": "to *Si (a back bond)", "note": "Its own record lists a doubt.", "r²SCAN+rVV10": 1.59, "CCSD(T) on a cluster": 1.93, "HSE06-D3(BJ)": 1.73, "rev-vdW-DF2": 1.57, "RPBE": 1.6, "ωB97M-V": 1.79}, {"member": "to *SiH (a dimer bond)", "note": "Its own record lists a doubt.", "r²SCAN+rVV10": 1.48, "CCSD(T) on a cluster": 1.81, "HSE06-D3(BJ)": 1.59, "rev-vdW-DF2": 1.42, "RPBE": 1.46, "ωB97M-V": 1.67}], "agreement": {"margin": 0.03, "all methods but CCSD(T) on a cluster and RPBE": {"on_each_member's_sign": {"agree": 2, "disagree": 0}, "on_each_pair's_order": {"agree": 1, "disagree": 0}}, "all methods": {"on_each_member's_sign": {"agree": 2, "disagree": 0}, "on_each_pair's_order": {"agree": 1, "disagree": 0}}, "HSE06-D3(BJ) against r²SCAN+rVV10": {"on_each_member's_sign": {"agree": 2, "disagree": 0}, "on_each_pair's_order": {"agree": 1, "disagree": 0}, "mean_difference": 0.125, "mean_absolute_difference_as_percent_of_the_mean_size": 8.1, "mean_absolute_difference_in_changes_between_members_as_percent_of_their_mean_size": 27.3}, "rev-vdW-DF2 against r²SCAN+rVV10": {"on_each_member's_sign": {"agree": 2, "disagree": 0}, "on_each_pair's_order": {"agree": 1, "disagree": 0}, "mean_difference": -0.04, "mean_absolute_difference_as_percent_of_the_mean_size": 2.6, "mean_absolute_difference_in_changes_between_members_as_percent_of_their_mean_size": 36.4}, "ωB97M-V against r²SCAN+rVV10": {"on_each_member's_sign": {"agree": 2, "disagree": 0}, "on_each_pair's_order": {"agree": 1, "disagree": 0}, "mean_difference": 0.195, "mean_absolute_difference_as_percent_of_the_mean_size": 12.7, "mean_absolute_difference_in_changes_between_members_as_percent_of_their_mean_size": 9.1}, "CCSD(T) on a cluster against r²SCAN+rVV10": {"on_each_member's_sign": {"agree": 2, "disagree": 0}, "on_each_pair's_order": {"agree": 1, "disagree": 0}, "mean_difference": 0.335, "mean_absolute_difference_as_percent_of_the_mean_size": 21.8, "mean_absolute_difference_in_changes_between_members_as_percent_of_their_mean_size": 9.1}, "RPBE against r²SCAN+rVV10": {"on_each_member's_sign": {"agree": 2, "disagree": 0}, "on_each_pair's_order": {"agree": 1, "disagree": 0}, "mean_difference": -0.005, "mean_absolute_difference_as_percent_of_the_mean_size": 1.0, "mean_absolute_difference_in_changes_between_members_as_percent_of_their_mean_size": 27.3}}}, {"quantity": "the largest rise on the whole way from the reactants to the products, any desorption included, in eV", "methods_and_checks": ["Plane-wave PAW DFT on slabs in the DFT code, with no zero-point terms. A learned potential proposed the structures, r²SCAN+rVV10 converged them, and any other method is a single point on those. Where 17 saddles from the same search were set against experiments, mostly for small molecules on silicon and metals, r²SCAN+rVV10's energy from the gas was off by 0.38 eV on average (70% of their mean size), and too low in 16. Against seven measured activation energies of eliminations from silanes, halodisilanes and germanes in the gas, r²SCAN+rVV10 with zero-point terms was off by 0.18 eV on average (8%), and missed our mark on the changes between like reactions (0.28 eV off, or about 100% of their mean size). On those molecules ωB97M-V (7%) and CCSD(T) (5%) met our marks. The highest step of one atom's removal didn't predict the measured activation energies of eight whole etches of Si and SiO₂, and missed our mark. Three of those, all by halogens or their atoms, had a stage for which no path to a stable product was found, and the other five were off by 0.8 eV on average (about 80%). RPBE has no dispersion term, so can put a state that dispersion binds, as it does a large adsorbed molecule, far too high. The methods' agreement is therefore also counted without it. A value “on a cluster” is a hybrid's on the slab, corrected to the named method on a cluster that is cut from it, and so isn't independent of that hybrid's."], "members": [{"member": "to *Si (a back bond)", "note": "Its own record lists a doubt.", "r²SCAN+rVV10": 1.59, "CCSD(T) on a cluster": 1.93, "HSE06-D3(BJ)": 1.73, "rev-vdW-DF2": 1.57, "RPBE": 1.6, "ωB97M-V": 1.79}, {"member": "to *SiH (a dimer bond)", "note": "Its own record lists a doubt.", "r²SCAN+rVV10": 1.48, "CCSD(T) on a cluster": 1.81, "HSE06-D3(BJ)": 1.59, "rev-vdW-DF2": 1.42, "RPBE": 1.46, "ωB97M-V": 1.67}], "agreement": {"margin": 0.03, "all methods but CCSD(T) on a cluster and RPBE": {"on_each_member's_sign": {"agree": 2, "disagree": 0}, "on_each_pair's_order": {"agree": 1, "disagree": 0}}, "all methods": {"on_each_member's_sign": {"agree": 2, "disagree": 0}, "on_each_pair's_order": {"agree": 1, "disagree": 0}}, "HSE06-D3(BJ) against r²SCAN+rVV10": {"on_each_member's_sign": {"agree": 2, "disagree": 0}, "on_each_pair's_order": {"agree": 1, "disagree": 0}, "mean_difference": 0.125, "mean_absolute_difference_as_percent_of_the_mean_size": 8.1, "mean_absolute_difference_in_changes_between_members_as_percent_of_their_mean_size": 27.3}, "rev-vdW-DF2 against r²SCAN+rVV10": {"on_each_member's_sign": {"agree": 2, "disagree": 0}, "on_each_pair's_order": {"agree": 1, "disagree": 0}, "mean_difference": -0.04, "mean_absolute_difference_as_percent_of_the_mean_size": 2.6, "mean_absolute_difference_in_changes_between_members_as_percent_of_their_mean_size": 36.4}, "ωB97M-V against r²SCAN+rVV10": {"on_each_member's_sign": {"agree": 2, "disagree": 0}, "on_each_pair's_order": {"agree": 1, "disagree": 0}, "mean_difference": 0.195, "mean_absolute_difference_as_percent_of_the_mean_size": 12.7, "mean_absolute_difference_in_changes_between_members_as_percent_of_their_mean_size": 9.1}, "CCSD(T) on a cluster against r²SCAN+rVV10": {"on_each_member's_sign": {"agree": 2, "disagree": 0}, "on_each_pair's_order": {"agree": 1, "disagree": 0}, "mean_difference": 0.335, "mean_absolute_difference_as_percent_of_the_mean_size": 21.8, "mean_absolute_difference_in_changes_between_members_as_percent_of_their_mean_size": 9.1}, "RPBE against r²SCAN+rVV10": {"on_each_member's_sign": {"agree": 2, "disagree": 0}, "on_each_pair's_order": {"agree": 1, "disagree": 0}, "mean_difference": -0.005, "mean_absolute_difference_as_percent_of_the_mean_size": 1.0, "mean_absolute_difference_in_changes_between_members_as_percent_of_their_mean_size": 27.3}}}, {"quantity": "the saddle's energy from the gas, in eV", "methods_and_checks": ["Plane-wave PAW DFT on slabs in the DFT code, with no zero-point terms. A learned potential proposed the structures, r²SCAN+rVV10 converged them, and any other method is a single point on those. Where 17 saddles from the same search were set against experiments, mostly for small molecules on silicon and metals, r²SCAN+rVV10's energy from the gas was off by 0.38 eV on average (70% of their mean size), and too low in 16. Against seven measured activation energies of eliminations from silanes, halodisilanes and germanes in the gas, r²SCAN+rVV10 with zero-point terms was off by 0.18 eV on average (8%), and missed our mark on the changes between like reactions (0.28 eV off, or about 100% of their mean size). On those molecules ωB97M-V (7%) and CCSD(T) (5%) met our marks. The highest step of one atom's removal didn't predict the measured activation energies of eight whole etches of Si and SiO₂, and missed our mark. Three of those, all by halogens or their atoms, had a stage for which no path to a stable product was found, and the other five were off by 0.8 eV on average (about 80%). RPBE has no dispersion term, so can put a state that dispersion binds, as it does a large adsorbed molecule, far too high. The methods' agreement is therefore also counted without it. A value “on a cluster” is a hybrid's on the slab, corrected to the named method on a cluster that is cut from it, and so isn't independent of that hybrid's."], "members": [{"member": "to *Si (a back bond)", "note": "Its own record lists a doubt.", "r²SCAN+rVV10": 1.18, "CCSD(T) on a cluster": 1.55, "HSE06-D3(BJ)": 1.38, "rev-vdW-DF2": 1.2, "RPBE": 1.53, "ωB97M-V": 1.4}, {"member": "to *SiH (a dimer bond)", "note": "Its own record lists a doubt.", "r²SCAN+rVV10": 1.1, "CCSD(T) on a cluster": 1.47, "HSE06-D3(BJ)": 1.27, "rev-vdW-DF2": 1.1, "RPBE": 1.4, "ωB97M-V": 1.31}], "agreement": {"margin": 0.03, "all methods but CCSD(T) on a cluster and RPBE": {"on_each_member's_sign": {"agree": 2, "disagree": 0}, "on_each_pair's_order": {"agree": 1, "disagree": 0}}, "all methods": {"on_each_member's_sign": {"agree": 2, "disagree": 0}, "on_each_pair's_order": {"agree": 1, "disagree": 0}}, "HSE06-D3(BJ) against r²SCAN+rVV10": {"on_each_member's_sign": {"agree": 2, "disagree": 0}, "on_each_pair's_order": {"agree": 1, "disagree": 0}, "mean_difference": 0.185, "mean_absolute_difference_as_percent_of_the_mean_size": 16.2, "mean_absolute_difference_in_changes_between_members_as_percent_of_their_mean_size": 37.5}, "rev-vdW-DF2 against r²SCAN+rVV10": {"on_each_member's_sign": {"agree": 2, "disagree": 0}, "on_each_pair's_order": {"agree": 1, "disagree": 0}, "mean_difference": 0.01, "mean_absolute_difference_as_percent_of_the_mean_size": 0.9, "mean_absolute_difference_in_changes_between_members_as_percent_of_their_mean_size": 25.0}, "ωB97M-V against r²SCAN+rVV10": {"on_each_member's_sign": {"agree": 2, "disagree": 0}, "on_each_pair's_order": {"agree": 1, "disagree": 0}, "mean_difference": 0.215, "mean_absolute_difference_as_percent_of_the_mean_size": 18.9, "mean_absolute_difference_in_changes_between_members_as_percent_of_their_mean_size": 12.5}, "CCSD(T) on a cluster against r²SCAN+rVV10": {"on_each_member's_sign": {"agree": 2, "disagree": 0}, "on_each_pair's_order": {"agree": 1, "disagree": 0}, "mean_difference": 0.37, "mean_absolute_difference_as_percent_of_the_mean_size": 32.5, "mean_absolute_difference_in_changes_between_members_as_percent_of_their_mean_size": 0.0}, "RPBE against r²SCAN+rVV10": {"on_each_member's_sign": {"agree": 2, "disagree": 0}, "on_each_pair's_order": {"agree": 1, "disagree": 0}, "mean_difference": 0.325, "mean_absolute_difference_as_percent_of_the_mean_size": 28.5, "mean_absolute_difference_in_changes_between_members_as_percent_of_their_mean_size": 62.5}}}, {"quantity": "the adsorption energy, in eV", "methods_and_checks": ["Plane-wave PAW DFT on slabs in the DFT code, with no zero-point terms. A learned potential proposed the structures, r²SCAN+rVV10 converged them, and any other method is a single point on those. Where 17 saddles from the same search were set against experiments, mostly for small molecules on silicon and metals, r²SCAN+rVV10's energy from the gas was off by 0.38 eV on average (70% of their mean size), and too low in 16. Against seven measured activation energies of eliminations from silanes, halodisilanes and germanes in the gas, r²SCAN+rVV10 with zero-point terms was off by 0.18 eV on average (8%), and missed our mark on the changes between like reactions (0.28 eV off, or about 100% of their mean size). On those molecules ωB97M-V (7%) and CCSD(T) (5%) met our marks. The highest step of one atom's removal didn't predict the measured activation energies of eight whole etches of Si and SiO₂, and missed our mark. Three of those, all by halogens or their atoms, had a stage for which no path to a stable product was found, and the other five were off by 0.8 eV on average (about 80%). RPBE has no dispersion term, so can put a state that dispersion binds, as it does a large adsorbed molecule, far too high. The methods' agreement is therefore also counted without it. A value “on a cluster” is a hybrid's on the slab, corrected to the named method on a cluster that is cut from it, and so isn't independent of that hybrid's."], "members": [{"member": "to *Si (a back bond)", "note": "Its own record lists a doubt.", "r²SCAN+rVV10": -0.4, "CCSD(T) on a cluster": -0.38, "HSE06-D3(BJ)": -0.35, "rev-vdW-DF2": -0.37, "RPBE": -0.08, "ωB97M-V": -0.39}, {"member": "to *SiH (a dimer bond)", "note": "Its own record lists a doubt.", "r²SCAN+rVV10": -0.37, "CCSD(T) on a cluster": -0.34, "HSE06-D3(BJ)": -0.31, "RPBE": -0.06, "ωB97M-V": -0.36}]}, {"quantity": "the reaction energy, in eV", "methods_and_checks": ["Plane-wave PAW DFT on slabs in the DFT code, with no zero-point terms. A learned potential proposed the structures, r²SCAN+rVV10 converged them, and any other method is a single point on those. Where 17 saddles from the same search were set against experiments, mostly for small molecules on silicon and metals, r²SCAN+rVV10's energy from the gas was off by 0.38 eV on average (70% of their mean size), and too low in 16. Against seven measured activation energies of eliminations from silanes, halodisilanes and germanes in the gas, r²SCAN+rVV10 with zero-point terms was off by 0.18 eV on average (8%), and missed our mark on the changes between like reactions (0.28 eV off, or about 100% of their mean size). On those molecules ωB97M-V (7%) and CCSD(T) (5%) met our marks. The highest step of one atom's removal didn't predict the measured activation energies of eight whole etches of Si and SiO₂, and missed our mark. Three of those, all by halogens or their atoms, had a stage for which no path to a stable product was found, and the other five were off by 0.8 eV on average (about 80%). RPBE has no dispersion term, so can put a state that dispersion binds, as it does a large adsorbed molecule, far too high. The methods' agreement is therefore also counted without it. A value “on a cluster” is a hybrid's on the slab, corrected to the named method on a cluster that is cut from it, and so isn't independent of that hybrid's."], "members": [{"member": "to *Si (a back bond)", "note": "Its own record lists a doubt.", "r²SCAN+rVV10": -1.55, "CCSD(T) on a cluster": -1.54, "HSE06-D3(BJ)": -1.32, "rev-vdW-DF2": -1.37, "RPBE": -1.01, "ωB97M-V": -1.58}, {"member": "to *SiH (a dimer bond)", "note": "Its own record lists a doubt.", "r²SCAN+rVV10": -1.93, "CCSD(T) on a cluster": -1.95, "HSE06-D3(BJ)": -1.73, "rev-vdW-DF2": -1.74, "RPBE": -1.31, "ωB97M-V": -1.99}], "agreement": {"margin": 0.03, "all methods but CCSD(T) on a cluster and RPBE": {"on_each_member's_sign": {"agree": 2, "disagree": 0}, "on_each_pair's_order": {"agree": 1, "disagree": 0}}, "all methods": {"on_each_member's_sign": {"agree": 2, "disagree": 0}, "on_each_pair's_order": {"agree": 1, "disagree": 0}}, "HSE06-D3(BJ) against r²SCAN+rVV10": {"on_each_member's_sign": {"agree": 2, "disagree": 0}, "on_each_pair's_order": {"agree": 1, "disagree": 0}, "mean_difference": 0.215, "mean_absolute_difference_as_percent_of_the_mean_size": 12.4, "mean_absolute_difference_in_changes_between_members_as_percent_of_their_mean_size": 7.9}, "rev-vdW-DF2 against r²SCAN+rVV10": {"on_each_member's_sign": {"agree": 2, "disagree": 0}, "on_each_pair's_order": {"agree": 1, "disagree": 0}, "mean_difference": 0.185, "mean_absolute_difference_as_percent_of_the_mean_size": 10.6, "mean_absolute_difference_in_changes_between_members_as_percent_of_their_mean_size": 2.6}, "ωB97M-V against r²SCAN+rVV10": {"on_each_member's_sign": {"agree": 2, "disagree": 0}, "on_each_pair's_order": {"agree": 1, "disagree": 0}, "mean_difference": -0.045, "mean_absolute_difference_as_percent_of_the_mean_size": 2.6, "mean_absolute_difference_in_changes_between_members_as_percent_of_their_mean_size": 7.9}, "CCSD(T) on a cluster against r²SCAN+rVV10": {"on_each_member's_sign": {"agree": 2, "disagree": 0}, "on_each_pair's_order": {"agree": 1, "disagree": 0}, "mean_difference": -0.005, "mean_absolute_difference_as_percent_of_the_mean_size": 0.9, "mean_absolute_difference_in_changes_between_members_as_percent_of_their_mean_size": 7.9}, "RPBE against r²SCAN+rVV10": {"on_each_member's_sign": {"agree": 2, "disagree": 0}, "on_each_pair's_order": {"agree": 1, "disagree": 0}, "mean_difference": 0.58, "mean_absolute_difference_as_percent_of_the_mean_size": 33.3, "mean_absolute_difference_in_changes_between_members_as_percent_of_their_mean_size": 21.1}}}]}